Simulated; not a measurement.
{"formula": "Sc4GeTe4", "space_group": "C2/m", "property": "vacancy", "of": {"defect": "Te vacancy", "site": ["Te", "4i", 0.3987, 0, 0.5968], "charge": 0}, "method": {"name": "r²SCAN+rVV10 supercell, relaxed in a fixed cell", "program": "dft", "known_error": "In 25 pure metals the vacancy's energy was 0.3 eV from the measured one on average and up to 1.1 eV off; no alloy or metallic compound was checked, and of magnetic compounds only two oxides, whose O vacancies were 0.3 and 0.9 eV too high."}, "notes": ["It is in a supercell of 54 atoms that repeats every 10.7 Å.", "In the compound the chemical potential of Te is at most its element's, and wherever it is lower, the vacancy costs less by as much.", "An element's sites are numbered in the order in which the structure lists them.", "The values leave out spin–orbit coupling."], "values": {"formation_energy_with_its_atom_put_in_its_element_eV": 3.14, "the_same_with_no_atom_moved_eV": 3.55, "element_as": "trigonal Te (space group P3_121)", "change_of_net_moment_muB": 0.0}, "structure": {"cell": {"a": 13.596, "b": 4.059, "c": 10.013, "beta": 120.19}, "sites": [["Sc", "4i", 0.1911, 0, 0.2891], ["Sc", "4i", 0.4105, 0, 0.0923], ["Ge", "2a", 0, 0, 0], ["Te", "4i", 0.1949, 0, 0.799], ["Te", "4i", 0.3987, 0, 0.5968]], "relaxed_in": "r²SCAN+rVV10", "starting_structure": "a calculated one from the Alexandria database"}, "ground_state": {"method": "r²SCAN+rVV10", "program": "dft", "energy_above_hull_meV_per_atom": 3, "magnetic_order": "none"}, "notes_on_the_results": {"notes": ["Of the sites that DFT relaxed, the cheapest is Te2.", "Relaxing moves the nearest atoms: 4 Sc by 0.23 Å outwards on average.", "A learned potential (PET-OMat) gave DFT its first guesses, and found no other low minimum by pushing the atoms around this vacancy. Also relaxed: Te1, 0.41 eV higher (its largest move is Sc's 0.22 Å). That comparison is only on the relaxation's coarser k-points.", "The remaining notes are on the crystal's structure and ground state.", "Spin–orbit coupling takes the ground state's density of states at the Fermi level from 0.09 to 0.12 per eV per atom."]}, "run_times": {"this_property": ["The learned potential PET-OMat, relaxations of a supercell with a vacancy (53 atoms, 2 defect positions): 36 s on 16 vCPUs (AMD EPYC).", "r²SCAN+rVV10 relaxation in a fixed cell, 3 runs (16 k-points, 4 steps): from 49 s (54 atoms) to 2.0 min (53 atoms) on 16 vCPUs (Intel Xeon), summing to 4.0 min.", "r²SCAN+rVV10 single point, 5 runs (53 atoms): from 2.0 min (16 k-points, spin-polarised) to 7.4 min (128 k-points) on 16 vCPUs (Intel Xeon), summing to 17 min.", "r²SCAN+rVV10 single point (9 atoms, 768 k-points): 4 s on one H100 GPU.", "r²SCAN+rVV10 single point, 3 runs: from 20 s (9 atoms, 96 k-points) to 2.1 min (53 atoms, 16 k-points) on 4 vCPUs, summing to 4.5 min.", "Together these used 6.1 vCPU-hours and 4 s of an H100.", "Its runs, timed or not, include those on the perfect crystal, but not any shared ones behind its element's energy."]}}